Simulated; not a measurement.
{"formula": "Tl2Cu2SnS4", "space_group": "Ibam", "property": "relaxed structure and ground state", "method": {"name": "revPBE", "program": "dft", "in_general": "The crystal is relaxed with density functional theory in a plane-wave PAW code, using revPBE, a GGA functional, with spin. DFT starts from a learned potential's guess (PET-MAD or PET-OMat) where that lies near the starting structure, and from the starting structure too where the guess goes far. A few collinear magnetic orders are tried wherever a moment survives, and the relaxation keeps the starting symmetry unless such an order lowers it. All this is at 0 K, for perfectly ordered crystals, without zero-point energy, spin–orbit coupling, a Hubbard U or long-range dispersion forces.", "caveats": ["Spin–orbit coupling, which is left out, may narrow or close this gap. In our tests on 202 insulators with thallium, pooled over methods from PBE and r²SCAN to hybrids and G₀W₀, it took 0.15 eV off the gap in the median, and up to 1.0."]}, "structure": {"cell": {"a": 5.376, "b": 11.929, "c": 14.009}, "sites": [["Tl", "8j", 0.2407, 0.3801, 0], ["Cu", "8g", 0, 0.2735, 0.25], ["Sn", "4a", 0, 0, 0.25], ["S", "16k", 0.2293, 0.1315, 0.148]], "relaxed_in": "revPBE", "starting_structure": "a measured one from the Crystallography Open Database", "before_relaxation": {"space_group": "Ibam", "cell": {"a": 5.379, "b": 11.268, "c": 13.413}, "sites": [["Tl", "8j", 0.2345, 0.3784, 0], ["Cu", "8g", 0, 0.2809, 0.25], ["Sn", "4a", 0, 0, 0.25], ["S", "16k", 0.2309, 0.1283, 0.1415]]}}, "values": {"volume_Å3_per_atom": 24.95, "density_g_per_cm3": 5.79, "formation_energy_eV_per_atom": -0.293, "band_gap_eV": 0.34, "least_direct_gap_eV": 0.67, "magnetic_order": "none"}, "measured": ["Measured at 175 K: a = 5.379 Å, b = 11.268 Å and c = 13.413 Å (McGuire et al., Chemistry of Materials, 2005; COD 4000522). The relaxed volume is 10.5% larger. In the measured cell, the relaxed fractional coordinates put every atom within 0.10 Å of its measured place."], "notes_on_the_results": {"notes": ["Relaxed Tl₂Cu₂SnS₄: space group Ibam, 18 atoms in the primitive cell, 24.95 Å³ per atom, 5.79 g/cm³", "Neighbours: Tl has 8 S at 3.35 to 3.65 Å [TlS₈ cube]. Cu has 4 S (2 at 2.33 and 2 at 2.54 Å) and 2 Cu at 2.75 Å [CuS₄ tetrahedron, angles 96 to 122°]. Sn has 4 S at 2.45 Å [SnS₄ tetrahedron, angles 101 to 120°]. S has 2 Cu at 2.33 and 2.54 Å, 1 Sn at 2.45 Å and 4 Tl at 3.35 to 3.65 Å. The shortest Cu–Sn distance is 3.26 Å, Tl–Tl 3.86 Å and Tl–Cu 3.94 Å.", "Formation energy: −0.293 eV per atom, from hcp Tl (space group P6_3/mmc), fcc Cu (space group Fm-3m), grey Sn (space group Fd-3m) and orthorhombic S₈ (space group Fddd).", "Magnetism: no moments survive from a start with parallel spins.", "Band gap (revPBE): 0.34 eV, indirect, from a point near k = (0.34, 0, 0) to Γ. The least direct gap is 0.67 eV, at Γ. Spin–orbit coupling, which is left out, may narrow or close this gap. In our tests on 202 insulators with thallium, pooled over methods from PBE and r²SCAN to hybrids and G₀W₀, it took 0.15 eV off the gap in the median, and up to 1.0. Here k is in the reciprocal axes of the conventional cell."]}, "run_times": {"this_calculation": ["revPBE single point, 4 runs (18 atoms): from 11 s (45 k-points, light settings) to 30 s (96 k-points) on 4 vCPUs (Intel Xeon), summing to 83 s.", "revPBE relaxation, 2 runs (18 atoms): 6 s (96 k-points, 2 steps) and 11 s (72 k-points, 8 steps) on 16 vCPUs (AMD EPYC).", "revPBE single point with band energies (18 atoms, 72 k-points, bands at 72 k-points): 9 s on 16 vCPUs (AMD EPYC).", "revPBE single point with band energies (18 atoms, 72 k-points, bands at 12 k-points): 23 s on 4 vCPUs (Intel Xeon).", "Together these used 14 vCPU-minutes."]}}